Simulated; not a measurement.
{"formula": "CaMn2Cl6", "space_group": "C2/m", "property": "refractive index and optical absorption", "method": {"name": "r²SCAN+U+rVV10 by independent particles, moved to HSE06's gap, without excitons, local fields, phonons or spin–orbit coupling", "program": "dft", "known_error": "We have no test on magnets, and in our tests on 54 other crystals with direct gaps over 1.2 eV, it missed the refractive index measured below the gap by 3% on average."}, "notes": ["In a magnet one shift for all transitions is crude, and those within an ion's own shell, which colour many such crystals, are missing.", "The onsets share the error of HSE06's gap. We have no test on such salts of divalent manganese, and in our tests on ten ionic halides without moments, to which it gave 4 to 6 eV, HSE06 was 1.1 to 2.6 eV narrower than the measured band gap.", "The remaining notes are on the crystal's structure and ground state.", "In our tests on five chlorides and bromides, the gap in r²SCAN with a U was up to 1.5 eV too narrow.", "r²SCAN+U+rVV10 can choose the wrong magnetic order, or give one to a crystal that really has none."], "caution": "The crystal's structure or ground state is in some doubt; see the notes after the results.", "structure": {"cell": {"a": 19.034, "b": 3.836, "c": 5.97, "beta": 89.86}, "sites": [["Ca", "2a", 0, 0, 0], ["Mn", "4i", 0.3337, 0, 0.5013], ["Cl", "4i", 0.1172, 0, 0.2647], ["Cl", "4i", 0.2209, 0, 0.7278], ["Cl", "4i", 0.442, 0, 0.2553]], "relaxed_in": "r²SCAN+U+rVV10 (U = 1.7 eV on Mn)", "starting_structure": "a calculated one from the Alexandria database"}, "values": {"refractive_index_at_long_wavelengths": 1.77, "electronic_permittivity": 3.13, "refractive_index_at_589_nm": 1.79, "refractive_index_at_589_nm_by_polarisation": {"at 20° from c": 1.77, "at 20° from a": 1.8, "along b": 1.81}, "birefringence_at_long_wavelengths": 0.036, "birefringence_at_589_nm": 0.038, "abbe_number": 42, "onset_of_direct_absorption_at_1_per_μm_eV": 5.76, "onset_above_band_gap_eV": 0.85, "onset_of_direct_absorption_at_10_per_μm_eV": 6.49, "direct_absorption_at_589_nm_per_μm": 0, "efficiency_of_an_ideal_solar_cell_0.5_μm_thick_by_direct_absorption_percent": 0.0}, "ground_state": {"method": "r²SCAN+U+rVV10", "program": "dft", "energy_above_hull_meV_per_atom": 20, "magnetic_order": "ferromagnetic", "kind_of_order_is_decided_in_this_method": false}, "notes_on_the_results": {"notes": ["Every transition is moved up by 0.87 eV, which makes the least direct gap 5.29 eV, as in HSE06. The band gap in HSE06 is 4.91 eV, and without a phonon or the flip of a spin nothing is absorbed between the two.", "The transition across r²SCAN+U+rVV10's least direct gap, at Γ, is weak: its Kane energy 2|p|²/m is 0.02 eV, as a mean over polarisations. That is summed over the 2 transitions within about 0.03 eV of the lowest. The first transition at that point whose mean Kane energy is 1 eV or more lies 0.99 eV higher.", "Direct absorption that is under 1 per μm, but can still matter in a thick piece, begins at the least direct gap of 5.29 eV.", "Some polarisation reaches 1 per μm at 5.66 eV, and at 6.31 eV all of them do, a spread of 0.66 eV. The first polarisation lies at 38° from a and the last along b, 89° apart.", "Up to 12 eV, the mean ε₂, smoothed by 0.1 eV, has peaks of 4.8 at 8.4 eV and 3.8 at 11.0 eV.", "The remaining notes are on the crystal's structure and ground state.", "The crystal's relaxation moved far from the starting structure.", "The magnetic order is undecided, since an order that lay near or below parallel spins in rougher runs has no final run on this structure."]}, "run_times": {"this_property": ["HSE06 single point with band energies (9 atoms, 24 k-points, bands at 6 k-points, spin-polarised): 30 s on 16 vCPUs (Intel Xeon).", "r²SCAN+U+rVV10 single point with independent-particle optics (9 atoms, 192 k-points, 96-point k-mesh for the optics, 102 bands, k·p interpolation between the k-points, spin-polarised): 66 s on 16 vCPUs (Intel Xeon).", "r²SCAN+U+rVV10 single point with independent-particle optics (9 atoms, 192 k-points, 1 k-point for the optics, 36 empty bands, spin-polarised): 41 s on 16 vCPUs (Intel Xeon).", "Together these used 37 vCPU-minutes."]}}